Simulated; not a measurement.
{"formula": "Si", "space_group": "Cm", "property": "band gap under pressure", "method": {"name": "r²SCAN, from cells of slightly less and more volume with the shape and atoms relaxed, at 0 K", "program": "dft", "known_error": "In our tests of r²SCAN on nine mostly stiff crystals without moments, the gap's dE/d ln V was on average 1.0 eV from the measured one and its dE/dP 7 meV per GPa, though a soft crystal's error per GPa can be many times that."}, "notes": ["The remaining notes are on the crystal's structure and ground state.", "The gap in r²SCAN is typically 20 to 30% too narrow, by our tests."], "caution": "The crystal's structure or ground state is in some doubt; see the notes after the results.", "structure": {"cell": {"a": 8.826, "b": 11.481, "c": 7.56, "beta": 116.57}, "sites": [["Si", "2a", 0, 0, 0], ["Si", "2a", 0.0192, 0, 0.4763], ["Si", "2a", 0.162, 0, 0.8235], ["Si", "2a", 0.2074, 0, 0.3316], ["Si", "4b", 0.0361, 0.3962, 0.7708], ["Si", "4b", 0.0605, 0.3997, 0.2595], ["Si", "4b", 0.3152, 0.3439, 0.9853], ["Si", "4b", 0.3316, 0.3435, 0.3134], ["Si", "4b", 0.3723, 0.1502, 0.9343], ["Si", "4b", 0.4117, 0.154, 0.4353]], "relaxed_in": "r²SCAN", "starting_structure": "a calculated one from the Open Quantum Materials Database"}, "values": {"gap_slope_with_pressure_meV_per_GPa": -14.8, "gap_slope_with_log_volume_eV": 1.29, "least_direct_gap_slope_with_log_volume_eV": 1.29, "hydrostatic_bulk_modulus_GPa": 87.1}, "measured": ["Measured on Si (Fd-3m): bulk modulus 97.9 GPa (diamond anvil XRD).", "Measured on Si (diamond, Fd-3m): bulk modulus 97.7 GPa (0 K).", "Measured on Si (diamond, Fd-3m): bulk modulus 99 GPa.", "Measured on Si (diamond, Fd-3m): pressure slope of the gap -14.1 meV/GPa (300 K).", "Measured on Si (Fd-3m): pressure slope of the gap -14 meV/GPa (indirect).", "Measured on Si (Fd-3m): pressure slope of the gap -14.1 meV/GPa."], "ground_state": {"method": "r²SCAN", "program": "dft", "energy_above_hull_meV_per_atom": 87, "band_gap_eV": 1.39, "magnetic_order": "none"}, "notes_on_the_results": {"notes": ["With 2% less and more volume (steps of 0.02 in ln V), and the shape and atoms relaxed, the pressure changes by +1.82 and −1.67 GPa, which is a bulk modulus of 87.1 GPa. Each 1% of volume changes a by 0.30%, b by 0.33% and c by 0.35%, and the angles too.", "The r²SCAN gap changes by −27 meV when squeezed and by +25 meV when stretched, so dE/d ln V is 1.29 eV and dE/dP is −14.8 meV per GPa.", "The gap stays direct, so the least direct gap has nearly the same slope.", "The remaining notes are on the crystal's structure and ground state.", "Another structure of this formula, a measured one (COD 4104917) in space group Fd-3m, lies 87 meV per atom below the crystal."]}, "run_times": {"this_property": ["r²SCAN relaxation in a fixed cell, 7 runs (16 atoms, 5×5×5 k-mesh): from 10 s to 24 s (both of those: 4 steps) on 16 vCPUs, summing to 2.4 min.", "r²SCAN single point with band energies, 3 runs (16 atoms, 36 k-points): from 4 s (bands at 50 k-points) to 11 s (bands at 48 k-points) on 16 vCPUs, summing to 24 s.", "Together these used 45 vCPU-minutes."]}}